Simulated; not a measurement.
{"material": "amorphous Al₀.₉Si₀.₁O₀.₉₄N₀.₄ on GaN", "family": "amorphous insulators on GaN and silicon carbide", "design": {"channel": "GaN", "host": "Al", "guest": "Si", "share": 0.1, "nitrogen": 0.3}, "what": "one cell of amorphous Al₀.₉Si₀.₁O₀.₉₄N₀.₄", "formula": "Al50N22O52Si5", "method": "Quenched from the melt with the learned potential PET-MAD, which also gave the vibrations, and relaxed with its cell in r²SCAN (our DFT code). The gap with vibrations is from one snapshot, so its difference from the gap at rest is noisy. A gap is at Γ. It passes over one filled level for every 20 anions, and up to as many empty ones that are spread over fewer than ten atoms. Our DFT code is version 0.2.0, and VASP is version 6.6.1, in our patched build r10. PET-MAD gives forces in two ways, as the gradient of its energy and by a quicker direct prediction, which needn't agree with it. This cell was quenched with the gradient, and the glasses in the method's own check against measurements with the direct forces. The optical permittivity is from r²SCAN in VASP.", "check_against_measurements": {"summary": "Barriers for holes were compared with 18 photoemission values from three groups, mostly of simple oxides on GaN. A change of insulator within one group's values was 0.63 eV off, against 1.03 eV for predicting no change, but among the metal oxides alone it was hardly better than predicting no change. Barriers for electrons failed the same check (1.6 eV off, no better than no change), and oxynitrides, the interface's own dipole and the other properties are unchecked.", "properties": {"barrier for holes": {"bar": "missed, with an error in a change of 0.63 eV, where 0.5 was allowed and predicting no change gives 1.03", "least_change_taken_as_resolved": "0.65 eV"}}, "failed": {"barrier for electrons": "an error in a change of 1.63 eV, against a bar of 0.50 and 1.60 for predicting no change"}}, "known_limit": "Against 12 measured cases on GaN and SiC, ten of this method's conduction edges were within about 0.8 eV, as often high as low. MgO's was about 3 eV too low, and that of an oxide of Al and Ti 1.5 eV too high. So a change in the barrier for electrons between insulators was no better than predicting none.", "caveats": ["By our own rule, a cell is partly crystallised if its cations' strongest Bragg peak is over half a perfect crystal's. Glassy ones have 0.15 to 0.4 of it, and some lie between.", "The hybrid's gaps of these glasses can miss those of real films by about 2 eV either way. Silica's is 9.9 eV against a measured 8.9 (Afanas'ev and Stesmans, 2000), and MgO's barriers on GaN are 2.3 eV for holes and 0.1 for electrons, against a measured 1.2 and 2.8 (Supardan and colleagues, 2019)."], "quench_ps": 13.8, "partly_crystallised": false, "density_g_cm3": 3.022, "optical_permittivity_zz": 3.188, "gap_ev": {"r2scan": 3.577, "hse06": 4.446, "dielectric_dependent_pbe0": 5.742, "dielectric_dependent_pbe0_with_vibrations": 5.527}, "cations": {"Al": {"anions_around": 4.32, "median_bond_angstrom": 1.835}, "Si": {"anions_around": 4.0, "median_bond_angstrom": 1.703}}, "largest_force_left_ev_angstrom": 0.031, "structure_from_learned_potential": {"lattice_angstrom": [[11.317, 0.0, 0.0], [0.0, 11.317, 0.0], [0.0, 0.0, 11.317]], "sites_fractional": [["Al", 0.799, 0.1313, 0.4353], ["Al", 0.5961, 0.8861, 0.0312], ["Al", 0.6647, 0.5344, 0.6674], ["O", 0.2296, 0.2024, 0.5382], ["O", 0.0103, 0.1291, 0.976], ["Al", 0.7711, 0.4271, 0.9111], ["Al", 0.0574, 0.3562, 0.8121], ["O", 0.706, 0.6778, 0.725], ["Al", 0.0738, 0.627, 0.3213], ["Si", 0.978, 0.2401, 0.5693], ["O", 0.1075, 0.7148, 0.6196], ["Al", 0.1882, 0.7891, 0.5116], ["O", 0.8272, 0.0691, 0.8218], ["O", 0.2731, 0.7519, 0.046], ["Al", 0.3534, 0.8835, 0.0126], ["N", 0.9928, 0.3038, 0.1759], ["Al", 0.7805, 0.8076, 0.395], ["O", 0.3172, 0.5318, 0.9453], ["N", 0.0178, 0.1172, 0.4812], ["O", 0.6081, 0.4174, 0.465], ["O", 0.4202, 0.2162, 0.0255], ["N", 0.2925, 0.1696, 0.787], ["Al", 0.9497, 0.5264, 0.9989], ["Al", 0.6721, 0.2908, 0.53], ["Al", 0.0231, 0.8555, 0.8295], ["N", 0.0364, 0.3709, 0.5212], ["O", 0.0617, 0.0021, 0.2024], ["Al", 0.955, 0.6997, 0.5714], ["O", 0.1683, 0.2099, 0.3026], ["Al", 0.4936, 0.8566, 0.8318], ["N", 0.8598, 0.0847, 0.297], ["N", 0.3389, 0.3806, 0.6101], ["Al", 0.1519, 0.6241, 0.7414], ["N", 0.6448, 0.7301, 0.4687], ["O", 0.129, 0.4665, 0.727], ["O", 0.0906, 0.9026, 0.47], ["Al", 0.8416, 0.8537, 0.9994], ["N", 0.856, 0.8243, 0.8356], ["O", 0.4377, 0.0842, 0.6099], ["O", 0.2371, 0.9665, 0.6365], ["O", 0.6854, 0.9076, 0.3038], ["O", 0.2568, 0.0111, 0.0588], ["Al", 0.5612, 0.8427, 0.3744], ["Al", 0.3505, 0.2111, 0.644], ["O", 0.4705, 0.9618, 0.092], ["O", 0.601, 0.9542, 0.882], ["Al", 0.394, 0.4759, 0.7286], ["Al", 0.4058, 0.4452, 0.2165], ["Al", 0.5305, 0.6279, 0.2498], ["Si", 0.796, 0.6592, 0.1837], ["Al", 0.6775, 0.5626, 0.4271], ["Al", 0.1419, 0.3475, 0.2371], ["Al", 0.3545, 0.6853, 0.3848], ["O", 0.8215, 0.0487, 0.5655], ["O", 0.1984, 0.6791, 0.3925], ["Si", 0.2169, 0.4594, 0.0195], ["O", 0.3092, 0.6166, 0.7274], ["Si", 0.8327, 0.6822, 0.797], ["O", 0.1017, 0.5607, 0.0173], ["O", 0.9704, 0.6109, 0.4434], ["Al", 0.3297, 0.2647, 0.9049], ["O", 0.6919, 0.4212, 0.7749], ["O", 0.8428, 0.4214, 0.3455], ["Al", 0.5837, 0.2733, 0.07], ["Al", 0.4164, 0.6855, 0.6343], ["N", 0.1695, 0.3348, 0.9455], ["O", 0.351, 0.9168, 0.8551], ["N", 0.6866, 0.6158, 0.272], ["Al", 0.5868, 0.065, 0.5635], ["Al", 0.3971, 0.6491, 0.0119], ["O", 0.0635, 0.4763, 0.2895], ["Al", 0.097, 0.0073, 0.0383], ["Al", 0.4463, 0.4291, 0.4846], ["N", 0.8889, 0.546, 0.1456], ["O", 0.6302, 0.1994, 0.9175], ["N", 0.3498, 0.781, 0.5198], ["N", 0.9327, 0.3818, 0.924], ["O", 0.0858, 0.7231, 0.1977], ["Al", 0.3064, 0.1746, 0.3768], ["N", 0.7421, 0.9728, 0.055], ["Al", 0.3748, 0.9518, 0.535], ["O", 0.52, 0.9472, 0.4739], ["Al", 0.3861, 0.0917, 0.1147], ["Al", 0.7051, 0.0644, 0.9198], ["N", 0.0073, 0.857, 0.03], ["Al", 0.9876, 0.0968, 0.812], ["Al", 0.1648, 0.0516, 0.518], ["O", 0.6074, 0.2329, 0.6606], ["O", 0.5077, 0.7927, 0.6957], ["Al", 0.0003, 0.8553, 0.1992], ["O", 0.7776, 0.5249, 0.5501], ["Al", 0.0162, 0.2768, 0.0208], ["Al", 0.8128, 0.962, 0.7025], ["O", 0.6705, 0.392, 0.0164], ["Al", 0.6486, 0.795, 0.619], ["N", 0.5086, 0.5486, 0.6325], ["Al", 0.9555, 0.9636, 0.5315], ["O", 0.8304, 0.5843, 0.9058], ["O", 0.5212, 0.3428, 0.2035], ["N", 0.6376, 0.164, 0.4347], ["O", 0.9291, 0.6279, 0.7074], ["Al", 0.255, 0.0173, 0.7848], ["O", 0.4464, 0.3616, 0.8306], ["O", 0.8751, 0.7702, 0.2669], ["Al", 0.5898, 0.2969, 0.8013], ["O", 0.7592, 0.7389, 0.0704], ["O", 0.4575, 0.7648, 0.2869], ["O", 0.1071, 0.724, 0.8583], ["O", 0.6613, 0.9469, 0.6592], ["N", 0.2593, 0.4203, 0.1572], ["Al", 0.1201, 0.7233, 0.0321], ["O", 0.9809, 0.961, 0.6993], ["O", 0.1157, 0.984, 0.8621], ["N", 0.0169, 0.2268, 0.7173], ["Al", 0.1784, 0.3637, 0.5934], ["O", 0.8324, 0.2702, 0.5299], ["O", 0.6296, 0.1565, 0.1772], ["Al", 0.0173, 0.1261, 0.2999], ["O", 0.4159, 0.2893, 0.4043], ["Si", 0.9292, 0.4295, 0.2336], ["O", 0.4604, 0.569, 0.1272], ["N", 0.8623, 0.8256, 0.5358], ["Al", 0.7344, 0.0393, 0.2076], ["O", 0.4049, 0.1322, 0.2594], ["N", 0.4932, 0.7697, 0.9699], ["Al", 0.5364, 0.2164, 0.3049], ["Al", 0.9117, 0.4626, 0.4796], ["N", 0.4282, 0.5405, 0.3577], ["O", 0.287, 0.0235, 0.423]]}, "structure_after_r2scan": {"lattice_angstrom": [[11.329, 0.232, -0.047], [0.232, 11.154, 0.296], [-0.047, 0.296, 11.448]], "sites_fractional": [["Al", 0.8037, 0.1357, 0.4347], ["Al", 0.6076, 0.8694, 0.034], ["Al", 0.669, 0.5403, 0.6694], ["O", 0.2276, 0.2069, 0.5441], ["O", 0.0104, 0.13, 0.9791], ["Al", 0.7713, 0.4268, 0.9127], ["Al", 0.0586, 0.3538, 0.8139], ["O", 0.7037, 0.6869, 0.7203], ["Al", 0.0753, 0.6208, 0.3277], ["Si", 0.9788, 0.2428, 0.5729], ["O", 0.1066, 0.7071, 0.6164], ["Al", 0.187, 0.7859, 0.511], ["O", 0.828, 0.0683, 0.8243], ["O", 0.2718, 0.7517, 0.0428], ["Al", 0.3601, 0.8804, 0.0148], ["N", 0.9926, 0.3014, 0.1789], ["Al", 0.7818, 0.811, 0.3911], ["O", 0.3122, 0.5289, 0.9493], ["N", 0.0157, 0.1232, 0.4843], ["O", 0.6001, 0.4224, 0.4629], ["O", 0.4232, 0.2145, 0.0258], ["N", 0.2905, 0.1775, 0.7864], ["Al", 0.9451, 0.528, 0.9985], ["Al", 0.6725, 0.2943, 0.5292], ["Al", 0.0249, 0.8545, 0.8258], ["N", 0.036, 0.3747, 0.5259], ["O", 0.0598, 0.9953, 0.1992], ["Al", 0.9555, 0.6944, 0.5682], ["O", 0.1698, 0.1981, 0.3012], ["Al", 0.4968, 0.8604, 0.8342], ["N", 0.861, 0.0785, 0.3014], ["N", 0.3428, 0.3837, 0.5997], ["Al", 0.155, 0.6199, 0.7436], ["N", 0.6475, 0.7337, 0.4683], ["O", 0.1349, 0.4615, 0.7273], ["O", 0.0991, 0.9129, 0.4749], ["Al", 0.8437, 0.8553, 0.9956], ["N", 0.8573, 0.8251, 0.8351], ["O", 0.444, 0.0855, 0.6118], ["O", 0.2435, 0.9711, 0.645], ["O", 0.6797, 0.9124, 0.3008], ["O", 0.2607, 0.01, 0.0615], ["Al", 0.5577, 0.8477, 0.3723], ["Al", 0.3519, 0.2106, 0.6439], ["O", 0.4793, 0.9525, 0.0912], ["O", 0.6109, 0.9456, 0.8851], ["Al", 0.3995, 0.4738, 0.7155], ["Al", 0.4014, 0.4437, 0.2189], ["Al", 0.5206, 0.6316, 0.2451], ["Si", 0.7854, 0.6608, 0.1822], ["Al", 0.6687, 0.5694, 0.4295], ["Al", 0.141, 0.3427, 0.2389], ["Al", 0.3517, 0.6898, 0.386], ["O", 0.8212, 0.0517, 0.5688], ["O", 0.1962, 0.6783, 0.3969], ["Si", 0.215, 0.4543, 0.0227], ["O", 0.3107, 0.6143, 0.7277], ["Si", 0.8297, 0.6865, 0.7934], ["O", 0.0964, 0.5578, 0.0212], ["O", 0.9671, 0.6078, 0.4423], ["Al", 0.3315, 0.2653, 0.9034], ["O", 0.6956, 0.4206, 0.7773], ["O", 0.8428, 0.4211, 0.3441], ["Al", 0.5834, 0.2744, 0.0682], ["Al", 0.4157, 0.6905, 0.64], ["N", 0.1703, 0.331, 0.9513], ["O", 0.3557, 0.9262, 0.8609], ["N", 0.6772, 0.6195, 0.2711], ["Al", 0.592, 0.0673, 0.5635], ["Al", 0.394, 0.6449, 0.0056], ["O", 0.0611, 0.4724, 0.289], ["Al", 0.1006, 0.003, 0.0395], ["Al", 0.4393, 0.4221, 0.4702], ["N", 0.881, 0.5483, 0.1413], ["O", 0.6299, 0.2006, 0.9177], ["N", 0.3481, 0.7812, 0.5179], ["N", 0.9345, 0.3844, 0.9251], ["O", 0.0862, 0.716, 0.2], ["Al", 0.3125, 0.1681, 0.3681], ["N", 0.7491, 0.975, 0.057], ["Al", 0.3803, 0.9487, 0.5489], ["O", 0.5269, 0.9418, 0.4848], ["Al", 0.3933, 0.0847, 0.1154], ["Al", 0.7051, 0.0623, 0.9212], ["N", 0.0071, 0.8534, 0.0283], ["Al", 0.9844, 0.1, 0.8196], ["Al", 0.1676, 0.0567, 0.5216], ["O", 0.6111, 0.2356, 0.6601], ["O", 0.4952, 0.8093, 0.6929], ["Al", 0.9968, 0.8502, 0.1954], ["O", 0.7726, 0.5219, 0.5493], ["Al", 0.0197, 0.276, 0.0251], ["Al", 0.8157, 0.9645, 0.7072], ["O", 0.6736, 0.3902, 0.0182], ["Al", 0.636, 0.8052, 0.6118], ["N", 0.5142, 0.5572, 0.6383], ["Al", 0.9577, 0.9649, 0.5319], ["O", 0.8227, 0.5882, 0.9054], ["O", 0.5205, 0.3427, 0.199], ["N", 0.6396, 0.1696, 0.4349], ["O", 0.9248, 0.6272, 0.7074], ["Al", 0.2519, 0.0236, 0.7884], ["O", 0.4473, 0.3609, 0.8253], ["O", 0.8667, 0.7693, 0.2569], ["Al", 0.5932, 0.2983, 0.7967], ["O", 0.742, 0.7466, 0.066], ["O", 0.4528, 0.772, 0.2898], ["O", 0.1098, 0.7198, 0.8555], ["O", 0.666, 0.9473, 0.663], ["N", 0.2574, 0.4143, 0.1608], ["Al", 0.1211, 0.7187, 0.0352], ["O", 0.9821, 0.9557, 0.698], ["O", 0.1133, 0.9843, 0.8637], ["N", 0.012, 0.2288, 0.722], ["Al", 0.1797, 0.3644, 0.593], ["O", 0.8327, 0.2769, 0.5284], ["O", 0.6325, 0.1559, 0.1772], ["Al", 0.0163, 0.1215, 0.2969], ["O", 0.4088, 0.2896, 0.3896], ["Si", 0.9273, 0.4301, 0.2336], ["O", 0.4542, 0.5691, 0.1286], ["N", 0.8718, 0.8283, 0.5201], ["Al", 0.7392, 0.0368, 0.206], ["O", 0.4146, 0.1209, 0.2594], ["N", 0.4936, 0.7643, 0.9698], ["Al", 0.5404, 0.213, 0.2999], ["Al", 0.9048, 0.4593, 0.4787], ["N", 0.4198, 0.5432, 0.3521], ["O", 0.2946, 0.0256, 0.4337]]}, "run_times": ["r²SCAN and HSE06 on the channel's crystal in our DFT code (4 atoms): 11 s on 16 vCPUs (Intel Xeon).", "melt and quench of the insulator on the channel with PET-MAD, 10 runs (312 atoms): 1,296 to 5,108 s each on 16 vCPUs (AMD EPYC, Intel Xeon).", "r²SCAN relaxation of the stack in our DFT code, 10 runs (402 atoms): 342 to 895 s each on 16 vCPUs (AMD EPYC, Intel Xeon).", "melt, quench and vibrations of the glass with PET-MAD, on its energy's gradient, 6 runs (129 atoms): 3,103 to 5,280 s each on 4 vCPUs (AMD EPYC, Intel Xeon).", "r²SCAN relaxation of the glass in our DFT code, 6 runs (129 atoms): 105 to 243 s each on 16 vCPUs (AMD EPYC).", "levels of the glass in our DFT code, once with HSE06 and twice with dielectric-dependent PBE0, 6 runs (129 atoms): 120 to 178 s each on 16 vCPUs (AMD EPYC)."]}